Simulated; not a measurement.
{"formula": "YbAuIn", "space_group": "P-62m", "property": "orbital make-up of the electronic states", "method": {"name": "r²SCAN, with Löwdin's projections of the states", "program": "our DFT code", "known_error": "In our tests on 61 crystals, our DFT code and VASP agreed within 0.05 eV on a centre and 1 point on a share nine times in ten, but another choice of orbitals often changes a share by 10 to 60% of itself, and typically moves a centre by 0.1 eV, or by 0.3 for an early metal's d and 0.7 for a metal's p."}, "notes": ["Our DFT code projects the states on free atoms' orbitals, made orthogonal by Löwdin's method, and our own script averages over energy, so counts and shares are approximate.", "A shell's centre is the mean energy of the middle 80% of its filled states, over all its element's atoms, and its marks are the means around their 10% and 90% points. Its count includes its share of the bonds, so a formally empty shell has one too.", "Energies are from the Fermi level, and states are counted down to −12 eV, or −17 for Yb 5d, In 5s and In 5p. A shell may have gaps between its marks, so its centre is a mean and needn't be a level. Weight in a distant band can pull a mark far out, and the centre too.", "Densities of states are of both spins, and are converged to about 5%, except beside narrow peaks and in dips. Those at the Fermi level are averaged over about 0.1 eV, so beside a steep edge they take in its tail.", "The rest of the states lies in shells that aren't named, such as most elements' outer s, or in no orbital, as between the atoms. Most metals' empty p shells aren't projected on, so their neighbours' counts and shares take in part of that weight.", "The d shell of Yb is wide enough to take in part of the neighbours' states, so its weight in the filled states and at the Fermi level can be too high.", "These states are calculated without spin–orbit coupling, which would split Au 5d, In 5p and Yb 4f.", "The remaining notes are on the crystal's structure and ground state.", "r²SCAN binds trivalent Yb too weakly, by about 0.6 eV for each Yb atom beyond its usual error, and divalent YbCl₂ by 0.4, in our tests against measurement. It also puts Yb's filled 4f levels too high, which narrows the gap of a compound of divalent Yb or closes it."], "caution": "The crystal's structure or ground state is in some doubt; see the notes after the results.", "structure": {"cell": {"a": 7.733, "c": 3.998}, "sites": [["Yb", "3f", 0.4061, 0, 0], ["Au", "1a", 0, 0, 0], ["Au", "2d", "1/3", "2/3", 0.5], ["In", "3g", 0.7397, 0, 0.5]], "relaxed_in": "r²SCAN", "starting_structure": "a measured one from the Crystallography Open Database"}, "values": {"filled_shells": {"Yb 5d": {"electrons_per_atom": 1.9, "centre_eV": -3.34, "lower_mark_eV": -7.1, "upper_mark_eV": -0.4}, "Yb 4f": {"electrons_per_atom": 13.7, "centre_eV": -0.32, "lower_mark_eV": -0.4, "upper_mark_eV": -0.3}, "Au 5d": {"electrons_per_atom": 9.5, "centre_eV": -5.13, "lower_mark_eV": -5.8, "upper_mark_eV": -4.4}, "In 5s": {"electrons_per_atom": 1.1, "centre_eV": -5.83, "lower_mark_eV": -8.3, "upper_mark_eV": -2.0}, "In 5p": {"electrons_per_atom": 2.2, "centre_eV": -2.76, "lower_mark_eV": -6.3, "upper_mark_eV": -0.4}}, "states_at_the_fermi_level_per_eV_per_atom": 0.95, "mean_states_per_eV_per_atom_in_ranges_from_the_fermi_level": {"−1.5 to 0 eV": 3.45, "−0.3 to 0 eV": 5.51, "0 to 0.3 eV": 0.81, "0 to 1.5 eV": 0.41}, "shares_at_the_fermi_level_percent": {"Yb 4f": 42, "Yb 5d": 25, "In 5p": 21, "Au 5d": 3, "In 5s": 1, "the rest": 8}, "states_at_the_fermi_level_per_eV_per_atom_of_its_element": {"Yb 5d": 0.71, "Yb 4f": 1.19, "Au 5d": 0.08, "In 5s": 0.038, "In 5p": 0.6}}, "ground_state": {"method": "r²SCAN", "program": "our DFT code", "energy_above_hull_meV_per_atom": 0, "magnetic_order": "none"}, "notes_on_the_results": {"notes": ["Within 1.5 eV of the Fermi level the density of states, per eV and atom and averaged over about 0.1 eV, is highest (20.44) at −0.30 eV. It stays above half of that from −0.42 to −0.23 eV. Within 1.5 eV of the Fermi level it is lowest (0.22) at +1.15 eV.", "The remaining notes are on the crystal's structure and ground state.", "Learned potentials relaxed some other structures of this formula and put them higher, and DFT didn't calculate them, so one may still be lower.", "Spin–orbit coupling takes the ground state's density of states at the Fermi level from 0.95 to 1.69 per eV per atom. So large a change may come from a sharp peak, and is then unreliable."]}, "run_times": {"this_property": ["Our DFT code, r²SCAN single point with density of states (9 atoms, 324 k-points, 1,700-point k-mesh for the density of states): 36 s on 16 vCPUs (AMD EPYC)."]}}